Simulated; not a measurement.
{"formula": "Sr4Cu2Mn3O8Se2", "space_group": "I4/mmm", "property": "band gap", "method": {"name": "HSE06, without phonons or spin–orbit coupling", "program": "dft", "known_error": "In our tests HSE06 left no gap in two magnets that are measured to have one of about 1 eV or more."}, "notes": ["The calculation keeps the crystal's symmetry, so it could miss a gap that needs orbitals or charges to order, or atoms to pair.", "The remaining notes are on the crystal's structure and ground state.", "Without a U, r²SCAN can turn an insulating oxide or halide with moments into a metal.", "r²SCAN can give a metal moments that are too large, or that the real one lacks, and can choose the wrong order."], "caution": "The crystal's structure or ground state is in some doubt; see the notes after the results.", "values": {"band_gap_eV": 0.0}, "structure": {"cell": {"a": 3.869, "c": 35.697}, "sites": [["Sr", "4e", 0, 0, 0.3401], ["Sr", "4e", 0, 0, 0.4483], ["Cu", "4d", 0, 0.5, 0.25], ["Mn", "2a", 0, 0, 0], ["Mn", "4e", 0, 0, 0.1079], ["O", "4c", 0, 0.5, 0], ["O", "4e", 0, 0, 0.054], ["O", "8g", 0, 0.5, 0.116], ["Se", "4e", 0, 0, 0.2066]], "relaxed_in": "r²SCAN", "starting_structure": "a calculated one from the Open Quantum Materials Database"}, "ground_state": {"method": "r²SCAN", "program": "dft", "energy_above_hull_meV_per_atom": 16, "band_gap_eV": 0.0, "magnetic_order": "ferromagnetic", "kind_of_order_is_decided_in_this_method": false}, "notes_on_the_results": {"notes": ["The valence and conduction bands overlap, by at least 0.27 eV.", "It isn't counted as a half-metal in HSE06: the minority spin has a gap of 1.86 eV, but the Fermi level lies at or beyond its lower edge.", "The remaining notes are on the crystal's structure and ground state.", "The magnetic order is undecided, since the lowest states are too close to rank with confidence."]}, "run_times": {"this_property": ["HSE06 single point with band energies, 2 runs (19 atoms, 49 k-points, bands at 9 k-points, spin-polarised): 38 s to 2.4 min each on 16 vCPUs.", "PBEsol+U single point, 6 runs (19 atoms, 25 k-points, spin-polarised): 13 to 22 s each on 4 vCPUs (Intel Xeon), summing to 1.8 min.", "PBEsol+U search for the lowest filling of the orbitals (19 atoms, 25 k-points, spin-polarised, light settings): 28 s on 4 vCPUs (Intel Xeon).", "Together these used 57 vCPU-minutes."]}}